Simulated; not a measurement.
{"formula": "C32H26N2", "space_group": "P-1", "property": "spin–orbit splittings at the band edges", "method": {"name": "r²SCAN with spin–orbit coupling", "program": "dft", "known_error": "In our tests on 11 semiconductors with no atom heavier than tellurium, r²SCAN's split-off energies were typically 5% under the measured ones (in Carrier and Wei, arXiv:cond-mat/0403409), while its gaps are usually too narrow, and its spin splittings have had only one test against measurement (Sakano et al., arXiv:1205.3005)."}, "notes": ["The bands, and so the gap, were made self-consistent with spin–orbit coupling, with no atom moved.", "The crystal has an inversion, which with time reversal keeps every level twofold, so no band's spins are split.", "Coordinates of k are in the reciprocal axes of the conventional cell.", "The remaining notes are on the crystal's structure and ground state.", "In a crystal of molecules, the gap in r²SCAN+rVV10 was typically 35 to 45% narrower than by G₀W₀ in our tests."], "structure": {"cell": {"a": 8.274, "b": 9.036, "c": 8.945, "alpha": 78.37, "beta": 65.99, "gamma": 66.69}, "sites": [["C", "2i", 0.0185, 0.3931, 0.3497], ["C", "2i", 0.0429, 0.9577, 0.8437], ["C", "2i", 0.0718, 0.2322, 0.406], ["C", "2i", 0.1094, 0.9041, 0.0914], ["C", "2i", 0.1324, 0.4418, 0.2007], ["C", "2i", 0.1527, 0.8615, 0.9348], ["C", "2i", 0.2376, 0.1196, 0.3115], ["C", "2i", 0.2994, 0.3291, 0.1053], ["C", "2i", 0.3245, 0.2427, 0.7948], ["C", "2i", 0.3412, 0.1952, 0.6492], ["C", "2i", 0.3504, 0.1677, 0.1611], ["C", "2i", 0.406, 0.702, 0.5002], ["C", "2i", 0.4207, 0.3796, 0.9449], ["C", "2i", 0.4216, 0.6546, 0.3557], ["C", "2i", 0.4421, 0.3202, 0.7941], ["C", "2i", 0.4747, 0.2235, 0.5013], ["H", "2i", -0.0168, 0.1947, 0.523], ["H", "2i", 0.0755, 0.9246, 0.722], ["H", "2i", 0.1112, 0.5181, 0.5781], ["H", "2i", 0.0917, 0.5673, 0.1573], ["H", "2i", 0.195, 0.8294, 0.1626], ["H", "2i", 0.2182, 0.2214, 0.909], ["H", "2i", 0.2719, 0.7538, 0.8845], ["H", "2i", 0.2486, 0.1367, 0.6514], ["H", "2i", 0.2802, -0.0059, 0.3543], ["H", "2i", 0.3025, 0.6782, 0.615], ["H", "2i", 0.3325, 0.5934, 0.3555], ["H", "2i", 0.4809, 0.0802, 0.0883], ["H", "2i", 0.4851, 0.188, 0.388], ["N", "2i", 0.49, 0.524, 0.0725]], "relaxed_in": "r²SCAN+rVV10", "starting_structure": "a measured one from the Crystallography Open Database"}, "values": {"r²SCAN_gap_without_the_coupling_eV": 2.42, "r²SCAN_gap_with_the_coupling_eV": 2.42, "valence_top_at": "zone-boundary point k = (0, 0, 0.5)", "conduction_bottom_at": "zone-boundary point k = (0, 0.5, 0)", "valence_spin_splitting_meV": 0, "valence_spin_splitting_coefficient_α_eV_Å": 0, "conduction_spin_splitting_meV": 0, "conduction_spin_splitting_coefficient_α_eV_Å": 0}, "ground_state": {"method": "r²SCAN+rVV10", "program": "dft", "energy_above_hull_meV_per_atom": 190, "magnetic_order": "none"}, "notes_on_the_results": {"notes": ["Without the coupling, neither edge is a threefold level that lies clear of the other bands, so no split-off energy is given.", "The remaining notes are on the crystal's structure and ground state.", "Its volume ends 7% smaller than in the measured structure from which it began. The calculation leaves out thermal and zero-point expansion."]}, "run_times": {"this_property": ["r²SCAN single point, 2 runs (60 atoms): 8 s (3×3×3 k-mesh) and 13 s (80 k-points) on 16 vCPUs (AMD EPYC).", "r²SCAN single point with band energies, 2 runs (60 atoms, 3×3×3 k-mesh): 18 s (bands at 51 k-points) and 25 s (bands at 106 k-points) on 16 vCPUs (AMD EPYC).", "r²SCAN+SOC single point with band energies (60 atoms, 3×3×3 k-mesh, with a search for the band edges over many further k-points): 25 s on 16 vCPUs (AMD EPYC).", "Together these used 24 vCPU-minutes."]}}